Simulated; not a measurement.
{"formula": "Cs2CdI3Cl", "space_group": "Immm", "property": "effective masses", "method": {"name": "r²SCAN+rVV10 without spin–orbit coupling or phonons, as the bare bands' conductivity masses, averaged over each edge's carriers at 300 K", "program": "The DFT code and BoltzTraP2 26.3.1", "known_error": "In our tests against HSE06 with spin–orbit coupling, r²SCAN's mean masses were 8% off for the electrons of 12 semiconductors and 13% off for the holes of nine, which were mostly too light."}, "notes": ["A carrier's mass is the harmonic mean over directions.", "The distance to the next band is the least at one k-point, among the states within 0.1 eV of the edge.", "Spin–orbit coupling on its heavy atoms can change the masses markedly.", "Coordinates of k are in the reciprocal axes of the conventional cell.", "The remaining notes are on the crystal's structure and ground state.", "The gap of a halide in r²SCAN+rVV10 is typically 25 to 35% too narrow, by our tests.", "With spin–orbit coupling a gap in r²SCAN+rVV10 is usually too narrow, so it needn't be nearer the real one than the gap without."], "values": {"electron_mass_mₑ": 0.49, "electron_masses_by_direction_mₑ": {"along b": 0.36, "along a": 0.46, "along c": 0.82}, "electron_density_of_states_mass_mₑ": 0.49, "effective_density_of_conduction_states_at_300_K_per_cm3": 8.5e+18, "conduction_bottom_at": "Γ", "distance_to_the_next_conduction_band_eV": 2.5, "hole_mass_mₑ": 2.5, "hole_masses_by_direction_mₑ": {"along b": 0.97, "along c": 7.1, "along a": 31}, "hole_density_of_states_mass_mₑ": 6.2, "effective_density_of_valence_states_at_300_K_per_cm3": 3.8e+20, "valence_top_at": "zone-boundary point k = (0.5, 0.5, 0)", "distance_to_the_next_valence_band_eV": 0.0}, "structure": {"cell": {"a": 5.37, "b": 5.866, "c": 18.827}, "sites": [["Cs", "4i", 0, 0, 0.3607], ["Cd", "2a", 0, 0, 0], ["I", "2d", 0.5, 0, 0.5], ["I", "4i", 0, 0, 0.158], ["Cl", "2b", 0, 0.5, 0.5]], "relaxed_in": "r²SCAN+rVV10", "starting_structure": "a calculated one from the Alexandria database"}, "ground_state": {"method": "r²SCAN+rVV10", "program": "dft", "energy_above_hull_meV_per_atom": 30, "magnetic_order": "none"}, "run_times": {"this_property": ["r²SCAN+rVV10 single point with band energies, 2 runs (7 atoms, 36 k-points): 16 s (bands at 29 k-points) and 23 s (bands at 48 k-points) on 4 vCPUs (Intel Xeon).", "r²SCAN+rVV10 single point with band energies, 4 runs (7 atoms, 36 k-points): from 12 s (bands at 236 k-points) to 30 s (bands at 320 k-points) on 16 vCPUs (Intel Xeon), summing to 77 s.", "BoltzTraP2, band interpolation and Boltzmann transport (7 atoms, 7 bands, 536 irreducible k-points): 23 s on 4 vCPUs (AMD EPYC).", "Together these used 25 vCPU-minutes."]}}